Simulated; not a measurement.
{"formula": "SbO2F", "space_group": "Cc", "property": "second-order optical susceptibility", "method": {"name": "r²SCAN perturbation theory to third order, for the electrons at low frequency with the ions held", "program": "The DFT code, with our own scripts for the figures over directions", "known_error": "In our tests on 17 crystals with gaps over 1.5 eV in r²SCAN, a main entry was typically 15% from the one measured with infrared light and at worst 3 times it, in NaNO₂, and small entries were far rougher."}, "notes": ["The response has local fields but no excitons, and keeps r²SCAN's own gap, which is about 2.2 eV on its k-mesh, though a mesh can miss the band edges.", "d is half of χ⁽²⁾, in Voigt's notation with x along a, y along b and z normal to both. Symmetry, and Kleinman's at low frequency, gives the entries that aren't listed, and all change sign in the inverted crystal.", "A powder's d is Kurtz and Perry's root mean square over orientations, which ignores phase matching. The largest d is a size, without its sign.", "The values leave out spin–orbit coupling.", "The remaining notes are on the crystal's structure and ground state.", "The gap in r²SCAN is typically 20 to 30% too narrow, by our tests."], "caution": "The crystal's structure or ground state is in some doubt; see the notes after the results.", "values": {"powder_d_pm_per_V": 6.23, "largest_d_with_pump_and_harmonic_polarised_alike_pm_per_V": 11.6, "light_polarised_for_that_d": "at θ = 32° from z and φ = 0° from x", "d_pm_per_V": {"d33": 6.45, "d13": 5.69, "d11": 5.68, "d32": 2.21, "d12": 1.66, "d31": 0.44}, "refractive_indices_for_light_polarised": {"along b": 1.851, "at θ = 52° from z and φ = 180° from x": 1.858, "at θ = 38° from z and φ = 0° from x": 1.975}, "miller_ratio_pm_per_V": 0.357}, "structure": {"cell": {"a": 8.618, "b": 5.17, "c": 5.468, "beta": 124.58}, "sites": [["Sb", "4a", 0, 0.2185, 0], ["O", "4a", 0.0665, 0.0781, 0.7489], ["O", "4a", 0.2403, 0.3804, 0.2622], ["F", "4a", 0.4315, 0.0559, 0.7495]], "relaxed_in": "r²SCAN", "starting_structure": "a calculated one from the Materials Project"}, "ground_state": {"method": "r²SCAN", "program": "dft", "energy_above_hull_meV_per_atom": 24, "magnetic_order": "none"}, "notes_on_the_results": {"notes": ["Miller's ratio is the powder's d over the cube of the mean linear susceptibility. The run bounds its own numerical error at 0.01 pm/V in an entry of d.", "The remaining notes are on the crystal's structure and ground state.", "The crystal lies 24 meV per atom above another structure of this formula, one from our own calculations in space group P2_1/c, whose strongest bonds, judged by their lengths, form layers."]}, "run_times": {"this_property": ["r²SCAN DFPT Raman tensors and χ⁽²⁾ with their ground state (8 atoms, 5×5×5 k-mesh, further k-points of its own for the field's response): 2.0 min on 16 vCPUs (Intel Xeon)."]}}